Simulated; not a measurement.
{"film": "amorphous InGaZnO₄ (cooled at 3 K/ps)", "defect": "one added H", "method": "Plane-wave PAW DFT in VASP 6.6.1, with the potentials In_d, Ga_d_GW, Zn, O and H, at 450 eV, in a periodic amorphous cell of about 72 metal atoms, made self-consistent at the one k-point (¼, ¼, ¼). Each run begins with a rough one in PBEsol, which in a charged cell gives a BRMIX warning, as it starts from neutral atoms. Every run is a single point at a structure that r²SCAN relaxed in our DFT code, in a cell that a learned potential had quenched. A defect's structure is a minimum from a search about one site. It needn't be the lowest there, nor its charge the stable one. The cell has one defect for about 100 O, and a uniform background cancels any charge. Its O are matched to the perfect film's by the least movement, which also names any vacant site, and a distance from the defect is from the nearest of that site and its H. r²SCAN and LAK are meta-GGAs, and HSE06 is a screened hybrid. A quadrupole coupling, as NMR sees it, is C_Q = eQV_zz/h, where V_zz is the largest principal value in size of the electric field gradient at the nucleus, with the atoms at rest and no spin. η is that tensor's asymmetry, from 0 to 1, and near 1 the sign of C_Q means little. Q is 2.85783 for ²H, −25.58 for ¹⁷O, 772 for ¹¹⁵In, 107 for ⁷¹Ga and 122 for ⁶⁷Zn, in mb (Pyykkö, Mol. Phys. 116, 1328, 2018), the last good to 8%. The cores are frozen, so their polarisation is left out. The atoms described are any H, any hydroxyl's O, the nearest metal to any H on metal and, where electrons are trapped, the nearby metal or pair of metals whose spheres gain most s electrons in r²SCAN. Beside an H, those must also match the metals that hold the electrons in our DFT code. If that leaves no O or no metal, the most changed one is added, which is that within 4 Å whose 1s level the defect moves most, up or down. In, Ga and Zn count as bonded to O within 2.65, 2.35 and 2.5 Å, and to H within 2.45, 2.2 and 2.25, and H to O within 1.3.", "film's_making": "The film is modelled by 8 cubic, periodic and stoichiometric cells of 168 atoms, with no surface and no hydrogen of their own. A learned potential cooled each from a melt, at 3 K/ps from 1,900 to 700 K, at no pressure. r²SCAN relaxed the cells to zero pressure, though a cube keeps a shear stress of about 1 GPa, and aged them: it put a vacancy (neutral, and +2) or a proton at each O, or a hydride beside each metal atom, relaxed, undid that and relaxed again, and kept any form that was over 0.04 eV lower with no O–O or metal–metal bond. A wider search can still find lower ones. A sputtered or ALD film isn't made so, and its structure may differ.", "known_errors": "Against PySCF's r²SCAN with all electrons in 11 small molecules, the gradients at In, Ga and Zn were on average 10 to 12% too small with the usual potentials, and 2 to 4% with semicore ones, which free the next s and p shells. With either they were about 4% too small at O, and 3% too large at H. In four cells of amorphous InGaZnO₄, semicore potentials raised In's by 10%, Ga's by 9% and Zn's by 4%. No value here is corrected for that. In five defects' cells with the usual potentials, a cutoff of 600 eV or four k-points moved an element's in r²SCAN by under 1% on average. No larger cell was tried, and no second code has repeated a film.", "lab_check": "Against seven measured couplings of Zn, Ga and O in crystalline oxides and hydroxides, r²SCAN's median miss was 20%, which misses our bar of 15%, LAK's 20% and HSE06's 18%. r²SCAN's were 20 to 26% too small at three Ga, 43% at the one Zn, and up to 17% too large at three O. With semicore potentials, which we tried afterwards, its median miss was 18%. We found none at In or H, or in a film.", "series": "Quadrupole couplings: added H atoms in amorphous InGaZnO₄ (cooled at 3 K/ps)", "cell": {"name": "cell 3, site 115", "atoms_with_no_defect": "In24 Ga24 Zn24 O96", "side_Å": 12.85, "film's_density_g/cm³": 5.88}, "charge": "−1", "hydrogen_is": "H on metal", "atoms_within_4_Å_of_the_defect_or_described_below,_by_their_numbers_in_this_cell,_xyz_in_Å": "H 168: 0.00 0.00 0.00; In 2: -0.41 -1.67 -0.50; Ga 34: 0.63 1.69 1.15; O 155: -1.26 1.36 1.59; O 100: -0.23 2.38 -0.62; O 131: 1.53 0.06 -2.04; O 115: 1.81 -1.87 0.04; Ga 47: 2.55 -0.24 -0.49; O 126: -2.45 -0.47 -0.86; O 121: -0.41 -1.91 1.87; O 116: 2.31 1.39 0.30; Ga 28: -0.86 -0.25 2.63; Ga 31: 0.82 1.81 -2.02; O 156: 0.98 0.49 2.62; In 15: -2.24 1.71 -0.39; O 122: -0.48 -1.88 -2.70; Ga 30: 1.34 -2.65 1.76; O 162: -0.92 -3.65 -0.17; Ga 29: 1.27 -1.38 -3.28; O 128: -2.86 -0.49 2.53; O 149: 0.88 3.49 1.50; O 143: -0.24 1.83 -3.50", "about_this_form": ["This form came from a search for H on metal, which usually isn't the lowest at this charge: in r²SCAN a hydroxyl beside a metal–metal bond is often lower.", "The film doesn't go back once this defect is undone, so its changes include a lasting rearrangement."], "nuclei": [{"nucleus": "²H of atom 168", "is": "an H on metal", "neighbours_(and_how_many_O_each_metal_has)": "In at 1.79 Å (5 O), Ga at 2.14 Å (5 O); nearest O at 2.45 and 2.47 Å", "C_Q_MHz": {"r²SCAN": 0.058, "LAK": 0.06, "HSE06": 0.06}, "η": {"r²SCAN": 0.05, "LAK": 0.05, "HSE06": 0.04}}, {"nucleus": "¹⁷O of atom 128", "is": "the most changed O within 4 Å", "neighbours_(and_how_many_O_each_metal_has)": "Ga at 2.01 Å (5 O), In at 2.06 Å (5 O), Zn at 2.10 Å (4 O), In at 2.19 Å (6 O)", "from_the_defect_Å": 3.85, "in_the_perfect_film": "Ga at 1.90 Å (4 O), In at 2.08 Å (5 O), Zn at 2.08 Å (4 O), In at 2.19 Å (6 O)", "moved_from_there_Å": 0.23, "in_the_perfect_film_in_r²SCAN": {"C_Q_MHz": -2.18, "η": 0.95}, "C_Q_MHz": {"r²SCAN": 3.09, "LAK": 2.92, "HSE06": 3.23}, "η": {"r²SCAN": 0.5, "LAK": 0.52, "HSE06": 0.49}}, {"nucleus": "¹¹⁵In of atom 2", "is": "the nearest metal to an H on metal", "neighbours": "O at 2.08, 2.22, 2.29, 2.38 and 2.39 Å; H at 1.79 Å; nearest metal Ga at 3.02 Å", "from_the_defect_Å": 1.79, "in_the_perfect_film": "O at 2.08, 2.12, 2.18, 2.23 and 2.39 Å; nearest metal Ga at 3.08 Å", "moved_from_there_Å": 0.09, "in_the_perfect_film_in_r²SCAN": {"C_Q_MHz": 177, "η": 0.81}, "C_Q_MHz": {"r²SCAN": -394, "LAK": -394, "HSE06": -416}, "η": {"r²SCAN": 0.45, "LAK": 0.44, "HSE06": 0.45}}], "other_atoms_within_4_Å": {"columns": "the atom (and its neighbours), its distance from the defect in Å, C_Q in MHz in the perfect film in r²SCAN, the same here in r²SCAN, LAK and HSE06, and η here in r²SCAN", "rows": ["Ga 34 (5 O and 1 H, was 4 O) 2.14 16.1 14.1 14.2 14.7 0.33", "O 155 (InGa2Zn, was InGa2) 2.45 4.16 2.81 2.60 2.99 0.29", "O 100 (InGa2Zn, was InGaZn) 2.47 5.67 1.80 1.67 1.88 0.75", "O 131 (Ga3) 2.55 3.39 5.54 5.17 5.72 0.44", "O 115 (InGa2) 2.60 4.91 -3.95 -3.73 -4.11 0.62", "Ga 47 (4 O) 2.61 18.8 14.8 14.9 15.6 0.75", "O 126 (In4) 2.64 1.31 3.30 3.16 3.44 0.39", "O 121 (In2Ga2) 2.71 -3.17 -4.28 -4.12 -4.40 0.79", "O 116 (InGa2) 2.71 5.47 5.32 4.99 5.48 0.35", "Ga 28 (5 O, was 4 O) 2.78 -20.8 -9.6 -9.7 -10.0 0.44", "Ga 31 (4 O) 2.83 13.3 -10.1 -10.1 -10.5 0.91", "O 156 (InGa2, was In2Ga) 2.84 4.44 2.82 2.61 2.92 0.81", "In 15 (6 O) 2.84 -382 210 209 220 0.86", "O 122 (In2GaZn) 3.32 -2.85 -3.30 -3.10 -3.48 0.73", "Ga 30 (4 O, was 5 O) 3.45 -15.0 -19.8 -20.0 -20.8 0.59", "O 162 (In2Zn) 3.77 4.28 4.43 4.03 4.72 0.93", "Ga 29 (4 O) 3.78 22.1 16.3 16.6 16.8 0.42", "O 149 (InGaZn) 3.90 4.82 3.85 3.56 4.02 0.19", "O 143 (Ga2Zn) 3.96 3.91 4.59 4.18 4.84 0.22"]}, "run_times": ["r²SCAN ground state, with core levels and field gradients, in VASP, 2 runs (168 to 169 atoms): 700 to 847 s each on 16 vCPUs (AMD EPYC).", "LAK ground state, with core levels and field gradients, in VASP (169 atoms): 877 s on 16 vCPUs (Intel Xeon).", "HSE06 ground state, with core levels and field gradients, in VASP (169 atoms): 2,621 s on 16 vCPUs (Intel Xeon)."]}